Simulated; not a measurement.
{"fragment": "Ti(N(CH3)2)2(NH2)", "formula": "TiC4H14N3", "face": "TiN(100)", "about": "Part of a network of reactions for the thermal atomic layer deposition of TiN on itself. The slab was cut from the crystal at rev-vdW-DF2's lattice (a = 4.230 Å), and is 6.4 Å thick, with its lowest 50% of atoms held and N and Ti outermost. In rev-vdW-DF2 it had the lowest surface energy of 6 endings with the film's own formula, of 6 low-index faces that aren't polar, each in its smallest cell. In rev-vdW-DF2's tests of this slab with Cl, CO and an adatom, a finer k-mesh than the energies' moved an energy of adsorption by up to 0.03 eV (1.4%), a wider cell (where the site was the same) by 0.010 eV (0.5%), and more held layers by 0.12 eV (6.2%), where the percentages are of those energies' mean size. Its low work function can bring the program's warning of density in the vacuum, but 7.5 Å more vacuum moved the energies of NH₃, NH₂ and Br by under 0.001 eV (0.1% of their binding). Vibrations are taken on a rigid slab, so by the reduced mass the stretch of a bond to one of its N, other than H's, can be a quarter or more too low.", "method": "Plane-wave PAW DFT. rev-vdW-DF2 made the structures and vibrations, from starts that learned potentials proposed, and r²SCAN+rVV10, optB88-vdW and RPBE are single points on those structures. optB88-vdW is close kin to rev-vdW-DF2, so their agreement shows little, and RPBE has no dispersion, so it binds large fragments too weakly. A star marks what is adsorbed. Each fragment is alone in its cell on a clean face, where a film that grows is crowded and rough. Energies are electronic, with no zero-point energy unless they say so. The slab is Ti48N48, with its lowest 48 atoms held, in a cell of 1.07 nm² by 25 Å, with a dipole correction. Its k-mesh is 2×2 shifted for structures and 3×3 for energies, which are extrapolated from a Gaussian smearing of 0.2 eV. Each energy had a search for lower electronic states. rev-vdW-DF2's also tested for a magnet, and the other methods have spin only where it found one. Free molecules and solids were relaxed in rev-vdW-DF2 too, in cells and meshes of their own, and each method has one cutoff for them and the slab. Atoms count as bonded within 1.22 times the sum of their covalent radii plus 0.1 Å, and hollows of different stacking aren't told apart. Wavenumbers are with the slab held still, so by the reduced mass the stretch of a bond to one of its atoms is too low, by up to about half where that atom is much the lighter.", "search": "The learned potential PET-MAD relaxed 112 starts, which were made by docking it at random sites. It then tried 96 changes to the lowest. Another learned potential relaxed 144 more starts. DFT relaxed 5 of the proposed structures.", "known_errors": ["Against 9 binding energies of H, O and small molecules on Ru, Rh and Ir, derived from measurements, the mean absolute error was 0.33 eV (29% of the mean size) in rev-vdW-DF2, 0.49 (43%) in r²SCAN+rVV10, 0.33 (29%) in optB88-vdW and 0.29 (25%) in RPBE. In rev-vdW-DF2, all of them were too strong. RPBE's error is mostly that of NH₃ and two alkanes, which it binds too weakly or not at all. In rev-vdW-DF2, 7 differences between them of over 0.2 eV (0.61 on average) were 25% off, and 100% had the right sign. So rev-vdW-DF2 missed our pass mark (0.2 eV and 25%, with differences under 50% off and 85% right in sign). Trends between faces are barely tested. No measured case had a halogen, a precursor or a large ligand, or was on Mo or a compound.", "In all 26 whole reactions that were checked against tabulated enthalpies (of metal halides, carbonyls and RuO₄), all four methods put the way from the gaseous precursor to the film too far uphill, by a mean 1.6 to 1.9 eV a molecule (47% to 57% of the mean size). Their spread doesn't show this error, and how it's shared among the steps is unknown.", "A random 75 early fragments were searched again, about three times as hard and from another seed. In rev-vdW-DF2 that found a state over 0.1 eV lower (3% of a mean formation energy) in 6 of them, by at most 0.8 eV. The larger ones among them had had about 50 to 65 starts on PET-MAD, where later ones have 112."], "first_starts_that_became_something_else_on_PET-MAD": {"Ti(N(CH3)2)2* + NH2*": 1}, "formation_energy_eV": {"reaction": "Ti(solid) + 4 CH4(g) + 3 NH3(g) → Ti(N(CH3)2)2(NH2)* + 5.5 H2(g)", "rev-vdW-DF2": 0.35, "r²SCAN+rVV10": 0.47, "optB88-vdW": -0.06, "RPBE": 3.41, "range": "3.47 eV, 324% of their mean size (0.53 eV without RPBE)", "signs": "differ"}, "in_rev-vdW-DF2": {"bonded": "Ti to 1 N and 4 Ti; N to 1 Ti (×3)", "bonds_to_the_slab_Å": {"Ti1–N(s)": [1.93], "Ti1–Ti(s)": [2.77, 2.94, 2.94, 3.25], "N6–Ti(s)": [2.34], "N15–Ti(s)": [2.34], "N20–Ti(s)": [2.23]}, "own_bonds_Å": {"Ti1–N6": 2.07, "C2–N6": 1.46, "N6–C7": 1.46, "Ti1–N15": 2.07, "C11–N15": 1.46, "N15–C16": 1.46, "Ti1–N20": 2.0}, "bader_charge_e": -0.15, "bader_charges_e": {"Ti1": 1.72, "C2": 0.32, "N6": -1.17, "C7": 0.31, "C11": 0.32, "N15": -1.17, "C16": 0.31, "N20": -1.25}, "work_function_eV": {"clean": 3.17, "with_it": 2.67}, "d_band_centre_of_the_bonded_atoms_when_clean_eV": 0.79, "largest_move_of_a_slab_atom_Å": 0.16, "wavenumbers_cm-1": "53 71 89 95 105 126 147 168 181 201 216 221 234 260 263 283 297 309 354 368 380 482 488 503 531 539 553 899 907 1025 1025 1059 1060 1105 1106 1110 1111 1198 1199 1373 1374 1394 1398 1399 1400 1428 1429 1436 1439 1445 1451 1480 2820 2822 2848 2850 2870 2872 2885 2886 2916 2931 2981 2983 3341 3422", "poses_and_their_eV_above_it_on_the_structures_mesh": [["Ti to 1 N and 4 Ti; N to 1 Ti (×3)", 0.0], ["Ti to 1 N and 4 Ti; N to 1 Ti (×2)", 0.05], ["Ti to 1 N and 3 Ti; N to 1 Ti (×2)", 0.29]], "structure_Å": "Ti1 0.00 0.00 1.94; C2 2.72 1.15 2.95; H3 2.51 1.21 4.04; H4 2.42 2.10 2.49; H5 3.82 1.05 2.83; N6 2.03 0.03 2.32; C7 2.48 -1.21 2.95; H8 3.55 -1.42 2.74; H9 2.37 -1.17 4.05; H10 1.92 -2.08 2.57; C11 -2.96 -0.01 2.96; H12 -3.06 0.99 2.49; H13 -2.79 0.13 4.05; H14 -3.93 -0.53 2.84; N15 -1.88 -0.76 2.32; C16 -1.79 -2.08 2.95; H17 -1.70 -1.99 4.06; H18 -2.68 -2.71 2.74; H19 -0.92 -2.64 2.57; N20 -0.40 1.94 2.19; H21 0.31 2.60 2.53; H22 -1.31 2.27 2.52; Ti(s) -2.08 -0.72 -0.01; Ti(s) 0.48 -2.43 -0.16; Ti(s) -0.38 1.90 -0.04; Ti(s) 2.19 0.14 -0.01; N(s) 0.05 -0.26 0.03"}, "run_times": ["a search for a fragment's poses with the learned potential PET-MAD (118 atoms): 749 s on 16 vCPUs (AMD EPYC).", "relaxations with a learned potential, and not DFT (118 atoms): 27 s on one shared H100.", "rev-vdW-DF2 relaxation of a slab, 6 runs (96 to 118 atoms): 72 to 638 s each on 16 vCPUs (AMD EPYC, Intel Xeon).", "rev-vdW-DF2 single point on a slab, with a search for lower electronic states, 3 runs (96 to 118 atoms): 53 to 574 s each on 16 vCPUs (AMD EPYC, Intel Xeon).", "r²SCAN+rVV10 single point on a slab, with a search for lower electronic states, 2 runs (96 to 118 atoms): 141 to 444 s each on 16 vCPUs (AMD EPYC, Intel Xeon).", "optB88-vdW single point on a slab, with a search for lower electronic states, 2 runs (96 to 118 atoms): 53 to 77 s each on 16 vCPUs (AMD EPYC).", "RPBE single point on a slab, with a search for lower electronic states, 2 runs (96 to 118 atoms): 125 to 200 s each on 16 vCPUs (Intel Xeon).", "rev-vdW-DF2 force constants of an adsorbate by finite differences in the DFT code, 4 runs (118 atoms): 632 to 1,380 s each on 16 vCPUs (AMD EPYC, Intel Xeon)."]}